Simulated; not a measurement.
{"formula": "MnFeNiAl", "space_group": "F-43m", "property": "magnetic ground state among collinear orders", "method": {"name": "r²SCAN", "program": "dft", "known_error": "On metals of V to Ni other than oxides and halides in our tests, it told rightly whether a magnet has a net moment or is an antiferromagnet in 82 of 96, made strong magnets' net moments 14% too large on average, and gave moments to 13 of 22 that have no magnetic order. Its competing phases and elements may have used any of our builds. Put on one zero, their energies agreed within 0.13 meV per atom in nine of ten, but about one magnetic run in fifty ended in another state."}, "notes": ["The moments are spins alone, and a site's is that within a sphere whose radius is about 0.4 of its atom's shortest bond.", "The polarisation is averaged over about 0.1 eV.", "Moments that are too large can reverse the polarisation's sign, as they do in iron.", "r²SCAN puts the magnetic metals Cr, Fe and Co too low in energy beside many of their compounds, so one that has been made can seem unstable, most of all where that element is among its competing phases.", "In our tests r²SCAN made most magnetic metals' net moments too large, a few by over half. A weak moment can be several times too large, and even a large one may not be real."], "caution": "Some of these results are doubtful; see the notes after them.", "values": {"magnetic_order": "ferrimagnetic", "kind_of_order_is_decided_in_this_method": true, "net_moment_μB_per_formula_unit": 3.68, "magnetisation_T": 0.91, "site_moments_μB": {"Mn": 3.1, "Fe": [1.12, -2.37], "Ni": [0.61, 0.5], "Al": -0.06}, "spin_polarisation_at_fermi_level_percent": 61, "list_of_orders": [{"order": "parallel spins (0.7 μB on Fe)", "energy_meV_per_magnetic_atom": 0}, {"order": "the ground state's order (spins opposed in 1/4 of the Fe–Mn pairs at 2.47 Å, none of the Mn–Mn pairs at 4.03 Å and half of the Fe–Fe pairs at 4.03 Å)", "energy_meV_per_magnetic_atom": 2.0}, {"order": "spins opposed in 1/4 of the Fe–Mn pairs at 2.47 Å, half of the Mn–Mn pairs at 4.03 Å and none of the Fe–Fe pairs at 4.03 Å", "energy_meV_per_magnetic_atom": 26}, {"order": "Fe opposed to Mn (spins opposed in all of the Fe–Mn pairs at 2.47 Å, none of the Mn–Mn pairs at 4.03 Å and none of the Fe–Fe pairs at 4.03 Å) (2.0 μB on Fe)", "energy_meV_per_magnetic_atom": 124}]}, "structure": {"cell": {"a": 5.734}, "sites": [["Mn", "4a", 0, 0, 0], ["Fe", "4c", 0.25, 0.25, 0.25], ["Ni", "4d", 0.75, 0.75, 0.75], ["Al", "4b", 0.5, 0.5, 0.5]], "relaxed_in": "r²SCAN", "starting_structure": "a calculated one from the Open Quantum Materials Database"}, "ground_state": {"method": "r²SCAN", "program": "dft", "energy_above_hull_meV_per_atom": 86}, "notes_on_the_results": {"notes": ["By their coarse meshes of k-points, the list's energies can be several meV off.", "Spins are opposed in 1/4 of the Fe–Mn pairs at 2.48 Å and in none of the Mn–Ni pairs at 2.48 Å.", "This is the lowest state found from 16 collinear starts. The list's distances and energies, per magnetic atom, are from rougher runs with fewer k-points, on the structure relaxed from parallel spins. With the two compared states relaxed and with the full k-points, this state lies 5.5 meV per magnetic atom below parallel spins. The list leaves out further states, from +51 up. The atoms that count as magnetic here are all of the Mn, all of the Fe and 1/4 of the Ni.", "In its magnetic order, a distortion shifts atoms by up to 0.04 Å, which is averaged out in the structure that is given."]}}